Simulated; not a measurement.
{"material": "amorphous In₉₀Sn₁₀ oxide", "nominal_atomic_percent": {"In": 35.29, "O": 60.78, "Sn": 3.92}, "how_its_cells_were_made": "The learned potential PET-MAD-S 1.6 cooled 6 melts of about 102 atoms (starting temperature 3300 to 3700 K) at 75 to 660 K/ps, with its pressure corrected to DFT's, to 45% of their starting temperature, and then to 300 K in a few ps. VASP, in r²SCAN+rVV10 without spin, then relaxed each glass's atoms and volume at 0 K. Springs kept the hot anions from pairing. So fast a quench leaves more disorder than a real glass has, and the composition may really crystallise or unmix.", "cells": 6, "density": {"method": "The volume that VASP's r²SCAN+rVV10 gave after the learned potential's quench.", "known_error": "It was 4% from the measured density (root mean square) in 45 oxide glasses and dense films.", "g_per_cm3": 6.86}, "thermal_conductivity": {"method": "Calculated by the harmonic theory of Allen and Feldman, in r²SCAN+rVV10 without spin, by our plane-wave PAW DFT code. That relaxed each cell's atoms again at its volume, to 0.003 eV/Å, and found its force constants by perturbation theory, at 500 eV and Γ. They were interpolated to 4×4×4 wavevectors, with the long-ranged forces of the Born charges. A mode's diffusivity sums its couplings to the others by the heat flux, and we gave that sum's delta function a Gaussian's standard deviation of 0.95 to 0.99 meV, which is four spacings of the lower half of the modes. The modes have Bose–Einstein statistics, and the structure is frozen at every temperature. Anharmonicity, the long free paths of sound waves, any electrons' heat and a film's interfaces are left out.", "known_error": "It usually reads low, and it failed its check on films. For about 55 bulk oxide glasses at room temperature, it gave a median 0.8 of the measured value, and 0.65 to 1.1 for eight in ten. About a quarter of those were measured as diffusivities, which we multiplied by our own heat capacities. For 19 oxide and nitride films the median was 0.8 too, but that range was 0.5 to 1.6, and it predicted the changes between one laboratory's films no better than assuming none. In–Zn and In–Ga–Zn oxides read 0.45 to 0.75, and no oxide of Hf or Zr could be checked. Other temperatures are nearly unchecked, and the cold values can be much lower still, as Si₃N₄'s was at 100 K.", "numerical_tests": "In tests on three to fourteen oxide cells each, other k-points, a higher cutoff or HSE06 moved the value at 300 K by under 2%. Twice the atoms moved Al₂O₃'s by 2%, and SiO₂'s by −1 ± 8%. VASP's force constants, with our own sum, agreed within 3% in two cells.", "cautions": ["Some of these results are doubtful; see the notes after them."], "at_300_k_w_per_m_k": 0.811, "its_standard_error_over_the_cells": 0.01, "by_cell_at_300_k_w_per_m_k": {"1": 0.815, "2": 0.852, "3": 0.829, "4": 0.795, "5": 0.794, "6": 0.782}, "thermal_diffusivity_at_300_k_mm2_per_s": 0.328, "by_temperature_w_per_m_k": {"100 K": 0.457, "150 K": 0.6, "200 K": 0.699, "250 K": 0.766, "300 K": 0.811, "400 K": 0.866, "500 K": 0.895, "600 K": 0.912}, "notes_on_the_results": {"cautions": ["In cell 4, the Bragg reflections are near or over our limit for a glass, so there may be some crystalline order.", "In cell 4, some interpolated modes away from Γ are imaginary, and are left out."]}}, "minimum_thermal_conductivity": {"method": "Cahill and Pohl's formula, for comparison, with the speeds of sound from Voigt's averages of VASP's r²SCAN+rVV10 elastic constants. For those a learned potential proposed how the ions follow a strain.", "known_error": "For about 75 oxides and nitrides, the value at 300 K was a median 1.0 times the measured one, and 0.7 to 1.6 for eight in ten. Such cells' Young's moduli average about a fifth under the measured ones, so the speeds are probably a tenth low.", "longitudinal_and_transverse_speeds_km_per_s": [4.97, 2.48], "at_300_k_w_per_m_k": 0.89, "at_high_temperature_w_per_m_k": 0.99}, "thermodynamics": {"method": "Our harmonic sums over the same r²SCAN+rVV10 modes of our DFT code, at constant volume.", "known_error": "They weren't checked against measurements. They leave out anharmonicity, expansion, the glass transition and the configurational entropy.", "heat_capacity_j_per_g_k": {"100 K": 0.164, "150 K": 0.237, "200 K": 0.292, "250 K": 0.332, "300 K": 0.36, "400 K": 0.395, "500 K": 0.414, "600 K": 0.426}, "vibrational_entropy_at_300_k_j_per_k_and_mole_of_atoms": 22.3, "zero_point_energy_mev_per_atom": 60.6}, "vibrations": {"method": "Our sums over the same harmonic r²SCAN+rVV10 modes and Allen–Feldman diffusivities of our DFT code, with the cells pooled. A participation ratio is 1 where all atoms share a mode's energy equally.", "known_error": "They weren't checked against measurements. In four cells of various glasses, VASP's wavenumbers agreed within about 5 cm⁻¹ (root mean square). So small a cell describes the lowest band poorly, and overstates a localised mode's participation ratio.", "columns": ["per cent of the modes", "their mean diffusivity in mm²/s", "per cent of the conductivity at 300 K", "their mean participation ratio at Γ", "per cent of the infrared intensity at Γ, by the Born charges of every cell"], "by_wavenumber_per_cm": {"0 to 50": [2.0, 0.812, 6.4, 0.18, 0.3], "50 to 100": [9.7, 0.476, 17.6, 0.27, 1.3], "100 to 150": [12.5, 0.424, 19.7, 0.32, 2.3], "150 to 200": [10.0, 0.389, 14.1, 0.36, 4.7], "200 to 250": [8.6, 0.275, 8.3, 0.36, 6.3], "250 to 300": [7.1, 0.202, 4.8, 0.32, 9.6], "300 to 350": [6.5, 0.224, 4.6, 0.26, 11.6], "350 to 400": [6.6, 0.272, 5.3, 0.27, 16.1], "400 to 450": [6.9, 0.291, 5.5, 0.29, 16.8], "450 to 500": [7.0, 0.282, 5.0, 0.28, 12.5], "500 to 550": [6.7, 0.253, 4.0, 0.27, 7.3], "550 to 600": [6.3, 0.207, 2.7, 0.23, 5.0], "600 to 650": [5.4, 0.153, 1.6, 0.17, 3.3], "650 to 700": [3.5, 0.078, 0.5, 0.09, 2.3], "700 to 750": [1.0, 0.031, 0.0, 0.04, 0.5], "750 to 800": [0.3, 0.008, 0.0, 0.02, 0.2]}}, "dielectric_response": {"method": "Perturbation theory in r²SCAN+rVV10 by our DFT code, on a shifted 2×2×2 mesh, with the ions' part from the harmonic modes at Γ. One soft mode can dominate that part in a cell, so these are medians over every cell.", "known_error": "These weren't themselves checked against measurements. In 356 oxide cells both constants were a median 2% above those of a method in VASP, whose static constant erred by about 25% against measured oxides. That one was 1.6 to 1.8 times too high for five of nine films with much La or Zr, and only 0.4 to 0.6 of the four highest measured constants, those of Nb₂O₅, SrTa₂O₆, LaLuO₃ and a bismuth borate.", "electronic_dielectric_constant": 4.52, "static_dielectric_constant": 16.0, "mean_born_charges_e": {"In": 3.26, "O": -2.15, "Sn": 4.03}}, "notes_on_the_results": {"remarks": ["4 of the 6 melts showed Bragg peaks at first, and ended amorphous only when cooled again, faster."]}, "run_times": ["r²SCAN+rVV10 relaxation, perturbation theory with a field and Allen–Feldman sums in our DFT code, 6 runs (102 atoms): 644 to 738 s each on 16 vCPUs (AMD EPYC)."]}